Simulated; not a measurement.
{"formula": "KCr4O8", "space_group": "I4/m", "property": "Bader charges", "method": {"name": "r²SCAN+U (U = 1 eV on Cr), with Bader's analysis of the density", "program": "our DFT code", "known_error": "In our tests on over 100 crystals, our DFT code's and VASP's mean charges of an element differed by 0.01 e in the median, and by about 0.3 e at most, in perchlorates, where our DFT code's match a calculation with all the electrons."}, "notes": ["Sites are numbered by element in the order of the structure's list, and are given only where an element's atoms differ by 0.05 e or more.", "A Bader charge is not an oxidation state: in a salt it's usually smaller, and in an alloy it also counts how the atoms share the space.", "Our own script averages the atoms' charges, and gives any maximum of the density on a bond between two like atoms of a non-metal or metalloid to those atoms.", "Electrons between the atoms, as in an electride, count as an atom's unless the density has a maximum there.", "The remaining notes are on the crystal's structure and ground state.", "r²SCAN+U can choose the wrong magnetic order, or give one to a crystal that really has none."], "caution": "The crystal's structure or ground state is in some doubt; see the notes after the results.", "structure": {"cell": {"a": 9.766, "c": 2.945}, "sites": [["K", "2a", 0, 0, 0], ["Cr", "8h", 0.1524, 0.3361, 0], ["O", "8h", 0.0396, 0.6626, 0], ["O", "8h", 0.2975, 0.6542, 0]], "relaxed_in": "r²SCAN+U (U = 1 eV on Cr)", "starting_structure": "a calculated one from the Materials Project"}, "values": {"mean_charges_e": {"K": 0.88, "Cr": 2.02, "O": -1.12}, "charges_of_unlike_sites_e": {"O1": -1.08, "O2": -1.16}, "mean_basin_volumes_Å3": {"K": 17.5, "Cr": 7.0, "O": 11.9}}, "ground_state": {"method": "r²SCAN+U", "program": "our DFT code", "energy_above_hull_meV_per_atom": 8, "magnetic_order": "ferromagnetic"}, "notes_on_the_results": {"notes": ["The remaining notes are on the crystal's structure and ground state.", "The crystal comes out as a metal with its U, which suits insulators: a U favours moments, and an order of charges or orbitals that would open a gap can be missed."]}, "run_times": {"this_property": ["Our DFT code, r²SCAN+U single point with Bader charges (13 atoms, 625 k-points, spin-polarised): 39 s on 16 vCPUs (Intel Xeon)."]}}